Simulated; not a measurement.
{"formula": "Rb2HgSe2", "space_group": "Ibam", "property": "band gap", "method": {"name": "HSE06, without phonons or spin–orbit coupling, but for the values that name the coupling", "program": "dft", "known_error": "In our tests on 150 semiconductors to which it gave 1 to 4 eV, HSE06 missed the measured gap by 0.3 eV on average, and was up to about 1 eV too narrow in ionic ones."}, "notes": ["The change that spin–orbit coupling makes to the gap is from HSE06 made self-consistent with it.", "In our tests on 16 gaps under 4 eV, HSE06 with the coupling was 0.2 eV narrower than measured on average, and it can be 1 eV narrower in an ionic crystal."], "structure": {"cell": {"a": 7.201, "b": 13.849, "c": 6.979}, "sites": [["Rb", "8j", 0.1776, 0.3569, 0], ["Hg", "4a", 0, 0, 0.25], ["Se", "8j", 0.1995, 0.1083, 0]], "relaxed_in": "r²SCAN+rVV10", "starting_structure": "a calculated one from the Alexandria database"}, "values": {"band_gap_eV": 2.23, "gap_type": "direct", "valence_top_at": "Γ", "conduction_bottom_at": "Γ", "least_direct_gap_eV": 2.23, "band_gap_with_spin_orbit_eV": 2.11, "least_direct_gap_with_spin_orbit_eV": 2.11}, "ground_state": {"method": "r²SCAN+rVV10", "program": "dft", "energy_above_hull_meV_per_atom": 8, "band_gap_eV": 1.72, "band_gap_with_spin_orbit_eV": 1.63, "magnetic_order": "none"}, "notes_on_the_results": {"notes": ["The remaining notes are on the crystal's structure and ground state.", "The crystal lies 8 meV per atom above another structure of this formula, one built by analogy with a form of Cs₂HgSe₂, in space group Pbam."]}, "run_times": {"this_property": ["HSE06 single point with band energies (10 atoms, 32 k-points, bands at 3 k-points): 21 s on 16 vCPUs (Intel Xeon).", "HSE06 single point (10 atoms, 16 k-points): 8 s on 16 vCPUs (Intel Xeon).", "HSE06+SOC single point (10 atoms, 16 k-points): 63 s on 16 vCPUs (Intel Xeon).", "Together these used 25 vCPU-minutes."]}}